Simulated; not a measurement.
{"formula": "Cr2GeC", "space_group": "P6_3/mmc", "property": "relaxed structure and ground state", "method": {"name": "r²SCAN+D3", "program": "dft", "in_general": "The crystal is relaxed with density functional theory in a plane-wave PAW code, using r²SCAN+D3, with spin. That is r²SCAN, a meta-GGA functional, with the D3(BJ) correction for dispersion forces. DFT starts from a learned potential's guess (PET-MAD or PET-OMat) where that lies near the starting structure, and from the starting structure too where the guess goes far. A few collinear magnetic orders are tried wherever a moment survives, and the relaxation keeps the starting symmetry unless such an order lowers it. All this is at 0 K, for perfectly ordered crystals, without zero-point energy, spin–orbit coupling or a Hubbard U. D3 adds an attraction between pairs of atoms, whose strength goes by their elements and their numbers of neighbours. It is used with Becke–Johnson damping and without its three-body term. D4 has one, but its pair terms differ too, since they depend on charges and have other fitted numbers. In the binding between layers, chains or molecules, that difference outweighed the triples in about half of 38 crystals that we compared. For some elements the pairs' strength can change abruptly with the number of neighbours, which put steps of up to 75 meV per atom in the energies of their measured crystals as we scaled the cells. Such steps turned up with Cr, Mn, Fe, Co, Ni, Ge, Mo, Tc, Ru, Pd, In, Sn, W, Re, Tl and Pb, though seldom with some of them.", "caveats": ["In our tests, without D3, r²SCAN made most magnetic metals' net moments too large, a few by over half. A weak moment can be several times too large, and even a large one may not be real.", "r²SCAN puts the magnetic metals Cr, Fe and Co too low in energy beside many of their compounds, so one that has been made can seem unstable, most of all where that element is among its competing phases. In our tests, the formation energies of CoSb, Co₂P, Zr₂Co, HfCo₂, FeGe, FeSi and Cr₃Si lay about 0.1 to 0.2 eV per atom above measured ones, but those of Pt's alloys with Cr or Fe (CrPt₃, FePt, FePt₃ and Fe₃Pt) lay about as far below."]}, "notes": ["r²SCAN puts the magnetic metals Cr, Fe and Co too low in energy beside many of their compounds, so one that has been made can seem unstable, most of all where that element is among its competing phases. In our tests, the formation energies of CoSb, Co₂P, Zr₂Co, HfCo₂, FeGe, FeSi and Cr₃Si lay about 0.1 to 0.2 eV per atom above measured ones, but those of Pt's alloys with Cr or Fe (CrPt₃, FePt, FePt₃ and Fe₃Pt) lay about as far below.", "In our tests, without D3, r²SCAN made most magnetic metals' net moments too large, a few by over half. A weak moment can be several times too large, and even a large one may not be real.", "The dispersion term of r²SCAN+D3 can change abruptly with an atom's number of neighbours. As we scaled measured crystals' cells, this put steps of up to 53 meV per atom in the energies of some with Cr, and of up to 5 meV per atom in the energies of some with Ge. We didn't check this crystal or its elements' references for such a step. One could make its cell and energy wrong."], "values": {"volume_Å3_per_atom": 11.57, "density_g_per_cm3": 6.77, "formation_energy_eV_per_atom": -0.061, "band_gap_eV": 0.0, "magnetic_order": "antiferromagnetic", "net_spin_moment_μB_per_formula_unit": 0.0, "largest_atomic_spin_moment_μB": 1.79}, "structure": {"cell": {"a": 2.997, "c": 11.898}, "sites": [["Cr", "4f", "1/3", "2/3", 0.5865], ["Ge", "2c", "1/3", "2/3", 0.25], ["C", "2a", 0, 0, 0]], "relaxed_in": "r²SCAN+D3", "starting_structure": "a calculated one from the Materials Project", "before_relaxation": {"space_group": "P6_3/mmc", "cell": {"a": 2.982, "c": 12.217}, "sites": [["Cr", "4f", "1/3", "2/3", 0.5888], ["Ge", "2c", "1/3", "2/3", 0.25], ["C", "2a", 0, 0, 0]]}}, "notes_on_the_results": {"notes": ["Relaxed Cr₂GeC: space group P6_3/mmc, 8 atoms in the primitive cell, 11.57 Å³ per atom, 6.77 g/cm³", "Neighbours: Cr has 3 C at 2.01 Å, 3 Ge at 2.60 Å and 9 Cr (3 at 2.69 and 6 at 3.00 Å). Ge has 6 Cr at 2.60 Å and 6 Ge at 3.00 Å. C has 6 Cr at 2.01 Å [CCr₆ octahedron, angles 84 to 96°].", "Formation energy: −0.061 eV per atom, from antiferromagnetic bcc Cr (space group Im-3m), Ge (space group Fd-3m) and graphite (space group P6_3/mmc).", "Magnetism: antiferromagnetic, with no net moment. Spins are opposed in all of the Cr–Cr pairs at 2.69 Å and in none at 3.00 Å. The spins form (001) layers 2.1 to 3.9 Å apart, two up and two down. The moments within atomic spheres, whose radii are about 0.4 of each atom's shortest bond and so grow with it, are Cr ±1.78, Ge ±0.10 μB.", "This is the lowest state found from 15 collinear starts. On the structure relaxed from parallel spins, rougher runs with fewer k-points give the states these energies in meV per Cr, by the share of Cr–Cr pairs that are opposed: this order (all at 2.63 Å and none at 3.87 Å), −74; 2/3 at 2.63 Å and none at 3.87 Å (1.4 μB on Cr), −42; 1/3 at 2.63 Å and none at 3.87 Å (1.3 μB on Cr), −4.3; half at 2.63 Å and half at 3.87 Å, −1.7; parallel (1.1 μB on Cr), 0. With each relaxed and with the full k-points, this state lies 48 meV per Cr below parallel spins. The list leaves out further states, from +1.6 up.", "Band gap (r²SCAN+D3): none, so it is a metal. The density of states at the Fermi level, averaged over about 0.1 eV, is 0.84 per eV per atom."]}, "run_times": {"this_calculation": ["r²SCAN+D3 single point, 14 runs (8 atoms): from 6 s (128 k-points, spin-polarised) to 31 s (432 k-points, spin-polarised, light settings) on 4 vCPUs (Intel Xeon), summing to 3.7 min.", "r²SCAN+D3 single point, 5 runs (16 atoms, 216 k-points, spin-polarised, light settings): 6 to 11 s each on 16 vCPUs (AMD EPYC), summing to 38 s.", "r²SCAN+D3 relaxation, 10 runs (spin-polarised): from 7 s (8 atoms, 676 k-points, 6 steps) to 52 s (16 atoms, 240 k-points, 9 steps) on 16 vCPUs, summing to 3.6 min.", "r²SCAN+D3 relaxation, 2 runs (8 atoms, 676 k-points, spin-polarised, 6 steps): 2.1 to 5.2 min each on 16 vCPUs (Intel Xeon).", "r²SCAN+D3 relaxation, with its SCF unconverged (8 atoms, 676 k-points, spin-polarised): 58 s on 16 vCPUs (AMD EPYC).", "r²SCAN+D3 single point (8 atoms, 1,445 k-points, spin-polarised): 2.1 min on 4 vCPUs (Intel Xeon).", "r²SCAN+D3 single point with band energies (8 atoms, 1,445 k-points, bands at 216 k-points, spin-polarised): 40 s on 16 vCPUs (AMD EPYC).", "s-dftd3, D3 dispersion energies at several volumes (8 atoms): 1 s on 4 vCPUs (Intel Xeon).", "Together these used 3.9 vCPU-hours."]}}